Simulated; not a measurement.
{"title": "Diffusion of B through NbC, as an interstitial", "series": ["B in conducting carbides, between the sites", "Light impurities in NbC, between the sites"], "method": "Plane-wave PAW DFT in VASP 6.6.1, in a neutral periodic cell of the ideal crystal, of fixed size, with no spin–orbit coupling. The supercells have no spin, though PBEsol tested the guest's main structures for a moment. The learned potentials PET-OMat-S 1.0 and PET-MAD-S 1.6 proposed structures and shaped the optimiser's steps, and give none of the values. r²SCAN relaxed them with quicker settings: a coarse 2×2×2 k-mesh, a smearing of 0.2 eV, a cutoff of 400 eV, and softer PAW datasets, some with fewer semicore shells. Those also gave the guest's force constants, by central differences with the host held still. Its final energies are single points at 500 eV, with the recommended or harder datasets, on a 5×5×5 mesh in the coarse mesh's density (Harris's energy), extrapolated from a smearing of 0.1 eV to none. For those each structure was given any symmetry that it had within 0.1 Å, and stretched to those datasets' lattice, which was relaxed at 800 eV. r²SCAN+rVV10, PBEsol and RPBE gave single points at those structures on the coarse mesh, stretched to each one's own lattice (for r²SCAN+rVV10 only to first order, by the pressure), and take r²SCAN's correction for the mesh and its force constants. Each relaxed its own gases and elements.", "search": "Between them the potentials found 19 forms and tried 87 paths. r²SCAN's runs on those that could matter numbered 9 for single points, 2 for relaxations and 1 for searches for saddles. Each new saddle that converged was followed down to its ends. Twenty random cases were searched again, harder and from another seed but with the same potentials. They gave no path that was over 0.02 eV (1%) lower. The guest may push out a host atom that stays near, but the crystal has no other defect. In a real film, grain boundaries are often much faster than the lattice.", "definitions": "A migration barrier is the highest saddle of the lowest path found on which the guest can travel without end in those directions, over its lowest form. Directions are on the conventional cell's three axes. The diffusivity is a lone interstitial's, from harmonic transition-state theory for each hop found, summed over the crystal's network of them. It counts only the guest's own vibrations, and leaves out the host's, tunnelling, recrossing, expansion, melting and changes of phase. The theory fails where a barrier is under a few kT, and an error of 0.1 eV is 0.75 decades at 400 °C. The activation energy and D₀ are those of the tangent to ln D against 1/kT. The permeability is the interstitials' steady flux times a film's thickness, with 1 bar of each named gas on one side and no guest on the other. It assumes a dilute solution, surfaces in equilibrium with the gases, and that no compound of the guest forms, so under a reactive gas it's only a coefficient, to be scaled down to the guest's real activity. A relaxation volume is the defect's swelling of the crystal at a fixed shape: the rise in the cell's pressure times its volume, over the bulk modulus for an even scaling of the perfect crystal. A free crystal's can differ much where the crystal is anisotropic or its atoms shift under pressure, and a small one even in sign. The strain energy is roughly what the even swelling would release, and hasn't been taken off.", "known_errors": "The main method was set against measurements of B, C, N or O in compounds: 1 of its activation energies was off by 8% (0.17 eV too high). That had too few cases for a verdict. Any other quantity here is unchecked. In tests, a still finer mesh moved barriers by up to 0.04 eV (3%) in eight cases, harder datasets at 600 eV by up to 0.01 eV (1%) in six, and a self-consistent density by as much in five. The fine mesh's own correction can be 0.2 eV (about 10%), so the path that the coarse one chose may not be quite the lowest. The cell's size wasn't tested. Relaxation volumes come from the coarse mesh, and were up to 12% off for five interstitials, and probably about 20% for copper's vacancy, though one doubtful test gave 50%. A hop that seemed to lie well under the highest had only one single point, which can miss its top.", "host": {"name": "NbC", "structure": "rock salt", "space_group": "Fm-3m (225)", "r²SCAN lattice constants, Å": [4.479, 4.479, 4.479], "r²SCAN bulk modulus, under a uniform stretch with no relaxation, GPa": 312, "supercell": "128 sites, about 13 Å or more from their images", "formation energy, eV per atom": {"r²SCAN": -0.69, "r²SCAN+rVV10": -0.7, "PBEsol": -0.64, "RPBE": -0.61}, "r²SCAN mean Bader charges, e": {"Nb": 1.81, "C": -1.81}}, "traps": "In r²SCAN, the C vacancy binds this guest by 3.27 eV. In r²SCAN, the Nb vacancy binds this guest by 3.23 eV. With vacancies in equilibrium, r²SCAN has at most about 10^-22 of the guests as interstitials at 400 °C. So a measured diffusivity would be that much lower, unless the guest moves faster with vacancies, which wasn't calculated. Such traps lower the effective diffusivity, but not the steady permeation by interstitials.", "values": {"migration barrier in all three dimensions, eV": {"static": {"r²SCAN": 1.23, "r²SCAN+rVV10": 1.26, "PBEsol": 1.49, "RPBE": 1.27}, "with zero-point energies": {"r²SCAN": 1.22, "r²SCAN+rVV10": 1.25, "PBEsol": 1.48, "RPBE": 1.27}}, "agreement": "r²SCAN, r²SCAN+rVV10, PBEsol and RPBE put the lowest static barrier from 1.23 to 1.49 eV, a spread of 21% of r²SCAN's value.", "diffusivity": {"log₁₀ D, with D in m²/s": {"100 °C": {"r²SCAN": -23.6, "r²SCAN+rVV10": -24.0, "PBEsol": -27.1, "RPBE": -24.2}, "400 °C": {"r²SCAN": -16.1, "r²SCAN+rVV10": -16.4, "PBEsol": -18.1, "RPBE": -16.5}, "800 °C": {"r²SCAN": -12.7, "r²SCAN+rVV10": -12.8, "PBEsol": -13.9, "RPBE": -12.9}}, "activation energy at 400 °C, eV": {"r²SCAN": 1.24, "r²SCAN+rVV10": 1.27, "PBEsol": 1.5, "RPBE": 1.28}, "log₁₀ D₀ at 400 °C, with D₀ in m²/s": {"r²SCAN": -6.9, "r²SCAN+rVV10": -6.9, "PBEsol": -6.9, "RPBE": -6.9}}, "log₁₀ of the permeability, in atoms m⁻¹ s⁻¹": {"under B₂H₆ and H₂": {"100 °C": {"r²SCAN": -32.3, "r²SCAN+rVV10": -31.8, "PBEsol": -33.2, "RPBE": -31.2}, "400 °C": {"r²SCAN": -5.6, "r²SCAN+rVV10": -5.3, "PBEsol": -6.1, "RPBE": -5.0}, "800 °C": {"r²SCAN": 6.9, "r²SCAN+rVV10": 7.1, "PBEsol": 6.6, "RPBE": 7.3}}}}, "the lowest form, in r²SCAN": {"form": "The guest lies 1.62 Å from the nearest site, which is one of Nb.", "guest's nearest atoms' distances, Å": {"C": [1.66, 1.66, 1.66], "Nb": [2.09]}, "guest's Bader charge, e": 1.06, "guest's Bader volume, Å³": 3.7, "quanta of the guest's vibrations, meV": [82, 82, 93], "relaxation volume, Å³": 7.9, "strain energy of the fixed cell, eV": 0.04, "atoms around the guest (x y z from it, Å)": "C -0.86 -1.14 -0.86; C -0.86 0.86 1.14; C 1.14 0.86 -0.86; Nb -1.21 1.21 -1.21; Nb -1.00 -1.45 1.45; Nb 1.45 -1.45 -1.00; Nb 1.45 1.00 1.45; C 1.37 -1.37 1.37"}, "the highest saddle for travel in all three dimensions, in r²SCAN": {"on a hop in which": "the guest moves 1.95 Å", "form": "The guest lies 1.59 Å from the nearest site, which is one of C.", "guest's nearest atoms' distances, Å": {"C": [1.48, 1.48]}, "guest's Bader charge, e": 1.17, "guest's Bader volume, Å³": 3.7, "quanta of the guest's vibrations across the path, meV": [116, 136], "relaxation volume, Å³": 10.9, "strain energy of the fixed cell, eV": 0.08, "atoms around the guest (x y z from it, Å)": "C -1.05 0.00 1.05; C 1.05 0.00 -1.05; Nb -1.44 0.00 -1.44; Nb 1.44 0.00 1.44; C -1.16 -2.25 -1.16; C 1.16 -2.25 1.16; C 1.16 2.25 1.16; C -1.16 2.25 -1.16; Nb -1.13 -2.33 1.13; Nb -1.13 2.33 1.13; Nb 1.13 -2.33 -1.13; Nb 1.13 2.33 -1.13"}, "path": {"about": "These hops can be repeated without end, with any steps between forms that differ by under 0.35 Å, which are taken to have no barrier and aren't listed. Energies here are r²SCAN's with the quicker settings, which can be 0.1 eV or more off, over form A, which is the lowest. A form with no energy wasn't fully relaxed in DFT, and its shape may be a learned potential's.", "forms": {"A": {"energy, eV": 0.0, "form": "The guest lies 1.62 Å from the nearest site, which is one of Nb.", "guest's nearest atoms' distances, Å": {"C": [1.66, 1.66, 1.66], "Nb": [2.09]}}}, "hops": [{"from": "A", "to": "A", "in which": "the guest moves 1.95 Å", "top, eV": 1.16}]}, "run_times": ["a perfect crystal, relaxed in r²SCAN in VASP, 5 runs (1 to 12 atoms): 56 to 417 s each on 32 vCPUs (AMD EPYC, Intel Xeon).", "a perfect crystal, relaxed in PBEsol in VASP, 4 runs (1 to 12 atoms): 43 to 209 s each on 32 vCPUs (AMD EPYC, Intel Xeon).", "a perfect crystal, relaxed in RPBE in VASP, 4 runs (1 to 12 atoms): 35 to 324 s each on 32 vCPUs (AMD EPYC, Intel Xeon).", "a perfect crystal, relaxed in r²SCAN+rVV10 in VASP, 4 runs (1 to 12 atoms): 68 to 400 s each on 32 vCPUs (AMD EPYC, Intel Xeon).", "a reference gas, relaxed in r²SCAN in VASP, with its vibrations, 2 runs (2 to 8 atoms): 197 to 926 s each on 16 vCPUs (AMD EPYC).", "a reference gas, relaxed in PBEsol in VASP, with its vibrations, 2 runs (2 to 8 atoms): 195 to 347 s each on 16 vCPUs (AMD EPYC).", "a reference gas, relaxed in RPBE in VASP, with its vibrations, 2 runs (2 to 8 atoms): 90 to 338 s each on 16 vCPUs (AMD EPYC).", "a reference gas, relaxed in r²SCAN+rVV10 in VASP, with its vibrations, 2 runs (2 to 8 atoms): 550 to 2,376 s each on 16 vCPUs (AMD EPYC).", "single points in r²SCAN and r²SCAN+rVV10 in VASP, with Bader charges by critic2, and r²SCAN's levels on the fine mesh, 3 runs (128 to 129 atoms): 3,920 to 8,647 s each on 32 vCPUs (AMD EPYC, Intel Xeon).", "a PBEsol single point in VASP, on the coarse mesh, 3 runs (128 to 129 atoms): 939 to 1,209 s each on 16 vCPUs (AMD EPYC, Intel Xeon).", "a RPBE single point in VASP, on the coarse mesh, 3 runs (128 to 129 atoms): 1,152 to 1,326 s each on 16 vCPUs (AMD EPYC, Intel Xeon).", "a search for forms and paths with the learned potential PET-OMat-S 1.0, which only proposes structures (129 atoms): 293 s on 8 vCPUs (Intel Xeon).", "a search for forms and paths with the learned potential PET-MAD-S 1.6, which only proposes structures (129 atoms): 525 s on 8 vCPUs (Intel Xeon).", "the choice of the next runs, with any further paths from the learned potential PET-OMat-S 1.0, 3 runs: 4 to 6 s each on 4 vCPUs (AMD EPYC).", "a r²SCAN single point in VASP, to screen a proposed structure, 9 runs (129 atoms): 725 to 1,349 s each on 16 vCPUs (AMD EPYC, Intel Xeon).", "a r²SCAN relaxation in VASP, with the guest's force constants, 2 runs (129 atoms): 2,258 to 2,605 s each on 32 vCPUs (Intel Xeon).", "a r²SCAN search for a saddle in VASP, with the guest's force constants and a descent to its ends (129 atoms): 7,078 s on 32 vCPUs (AMD EPYC).", "PBEsol single points in VASP, with and without spin, 2 runs (129 atoms): 1,714 to 1,896 s each on 16 vCPUs (AMD EPYC, Intel Xeon)."]}